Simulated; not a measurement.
{"formula": "Cs2TlFeO4", "space_group": "I-4", "property": "magnetocrystalline anisotropy and orbital moments", "method": {"name": "r²SCAN with spin–orbit coupling, in the projected form, by second variation", "program": "dft", "known_error": "On insulators with first-row d³ or high-spin d⁵ ions in our tests, it missed the measured anisotropy by up to 0.35 meV per magnetic atom. On eight of those in the DFT code, second variation missed by up to 0.13 meV, which was half of that crystal's measured value, and gave the wrong sign for one with a tiny anisotropy. r²SCAN has no unique form for spins that can tilt. On 60 random magnets with small cells, in the DFT code but with older PAW data and coarser k-meshes, the spin–orbit part in its multicollinear form, which we trust less, differed from the projected form's by a median of 21%, and had the other sign for 6. In the projected form, second variation came within 10% of self-consistent runs for 56 of the 58 of those that had both."}, "notes": ["In the calculated order, spins are opposed in all of the Fe–Fe pairs at 6.05 Å and in none at 6.29 Å. The real crystal's pattern can be another.", "With so heavy an element, second variation can be a third off a self-consistent result.", "The anisotropy is for 0 K, and includes the dipolar energy. We haven't tested the orbital moments against measurements.", "The remaining notes are on the crystal's structure and ground state.", "In our tests on oxides, the gap in r²SCAN with a U missed measured ones by 0.5 eV on average, and was about as often too wide as too narrow.", "r²SCAN+U can choose the wrong magnetic order, or give one to a crystal that really has none."], "caution": "Some of these results are doubtful; see the notes after them.", "values": {"anisotropy_constant_MJ_per_m3": -0.11, "anisotropy_energy_meV_per_magnetic_atom": -0.11, "easy_plane_at_right_angles_to": "c", "direction_is_clear_of_the_known_error": false, "orbital_moments_μB": {"spins along c": {"Fe": 0.01}, "spins along a": {"Fe": 0.013}}}, "structure": {"cell": {"a": 6.295, "c": 8.206}, "sites": [["Cs", "2a", 0, 0, 0], ["Cs", "2c", 0, 0.5, 0.25], ["Tl", "2b", 0, 0, 0.5], ["Fe", "2d", 0, 0.5, 0.75], ["O", "8g", 0.117, 0.2736, 0.6299]], "relaxed_in": "r²SCAN+U (U = 2.5 eV on Fe)", "starting_structure": "a calculated one from the Alexandria database"}, "ground_state": {"method": "r²SCAN+U", "program": "dft", "energy_above_hull_meV_per_atom": 35, "magnetic_order": "antiferromagnetic"}, "notes_on_the_results": {"notes": ["Spin–orbit coupling is added to the collinear state by second variation. In r²SCAN the spin moments within atomic spheres are Fe ±3.61, O ±0.14 μB. This calculation leaves out the U, so its moments and gap differ from the ground state's. Without spin–orbit coupling, and on a rough k-mesh, the gap is about 1.5 eV.", "The spins come out lying in the plane at right angles to c. Along c they cost 0.112 meV per magnetic atom more, so K = −0.110 MJ/m³. In our tests on insulators semilocal functionals have missed by as much as this K, so which direction is easiest is in some doubt.", "In meV per magnetic atom, the energy along a less that along c is made of −0.086 from spin–orbit coupling in second variation and −0.026 from the dipolar fields between the atoms (without a sample's shape). Half the change in each element's spin–orbit energy is Cs −0.018, Tl +0.079, Fe −0.150, O +0.004. That splits what two elements cause together equally between them, and would add up to the first part if second order were exact.", "Orbital moments are means over a site's atoms, projected on orthogonalised (Löwdin) atomic orbitals, in second variation, and positive where parallel to the atom's spin.", "The dipolar part is summed over the spin density of the run without spin–orbit coupling. It leaves out each atom's field on itself, taking an atom to be all the points that lie nearest to it. With touching spheres as the atoms, it would be −0.019 meV per magnetic atom, in place of −0.026.", "In its projected form, r²SCAN sees the spin density only along the direction that is being tested, so a tilt of the spins away from that direction has no exchange field.", "The finest k-mesh has 256 points, with a smearing of 0.05 eV. The directions are compared by their free energies at that smearing. The PAW data and the cutoff, of 594 eV, are the defaults of the DFT code."]}, "run_times": {"this_property": ["r²SCAN single point (16 atoms, 32 k-points, spin-polarised): 22 s on 4 vCPUs (Intel Xeon).", "NumPy and SciPy, dipolar sum over the spin density: 17 s on 4 vCPUs (Intel Xeon).", "r²SCAN single point with force-theorem magnetic anisotropy, continued from the converged state, 2 runs (16 atoms, 32 k-points, spin-polarised): 1.8 min and 7.1 min (256-point k-mesh for the non-self-consistent bands) on 4 vCPUs (Intel Xeon).", "Together these used 38 vCPU-minutes."]}}